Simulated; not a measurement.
{"material": "P6/mmm AlB₂(0001) on Fm-3m LaSb(100)", "family": "joints between two conductors", "design": {"substrate": "LaSb", "film": "AlB2", "fit": 1}, "method": "One abrupt interface between two stoichiometric slabs in vacuum, at 0 K, with the film strained to the substrate. Indices are on the axes of each space group's standard setting. Each crystal was relaxed beforehand in r²SCAN+rVV10 in VASP. The learned potential PET-MAD ranked its faces and endings, and with D3 chose the arrangement, and but for magnetic metals and some other magnets set the film's thinning and inner displacements and each slab's far face, which DFT holds as they are. r²SCAN+rVV10 in our DFT code (PAW, 480 eV, dipole correction) relaxed up to 6 Å on each side of the interface, and the same atoms of each slab alone, for up to three pairs of endings. The values are those of the pair with the highest work of separation less the cost of its two cuts, which is the potential's less what the bare slabs gain in DFT.", "check_against_measurements": {"summary": "The works were compared with published values for 30 pairs. The 6 pairs of solid elements, whose values rest on estimated surface energies, were 0.27 J/m² off (root mean square), but the 24 of a metal on a carbide, nitride or boride, mostly measured as liquid drops and then raised by 28% (the median by which the solid metals' calculated surface energies exceed their liquids' measured surface tensions), were 1.3 J/m² too high on average, and their differences hardly beat predicting none (1.15 against 1.26 J/m²). The work functions of 41 faces, nearly all of elements, were 0.31 eV off, and 0.11 eV too low on average. Works between other compounds, and the distance, are unchecked. About a fifth of the library was added after this comparison: most of its magnets, ordered alloys and semimetals, every crystal of over 24 atoms, and those with Pr, Nd or a noble gas.", "properties": {"work of separation": {"bar": "missed, with an error in a change of 1.18 J/m², against a bar of 0.45 and 1.44 for predicting no change", "least_change_taken_as_resolved": "1.45 J/m²"}, "contact potential": {"bar": "missed, with an error in a change of 0.41 eV, against a bar of 0.30 and 0.82 for predicting no change", "least_change_taken_as_resolved": "0.45 eV"}}}, "warnings": ["Nothing tests how far the two crystals would react in time, or whether this interface could be grown. Other faces, endings or oxygen contents can give very different values."], "caution": "Some of these results are doubtful; see the notes after them.", "substrate": {"formula": "LaSb", "space_group": "Fm-3m", "lattice_lengths_A": [6.539, 6.539, 6.539], "face": "(100)", "cells_in_the_ending": 1, "outer_planes_before_relaxing": "LaSb, LaSb at 3.3 Å", "on_the_relaxed_bare_face": "each element's outermost atom lies at a depth of 0.0 Å for Sb and 0.1 Å for La", "bare_work_function_eV": 3.91}, "film": {"formula": "AlB2", "space_group": "P6/mmm", "lattice_lengths_A": [2.988, 2.988, 3.265], "face": "(0001)", "cells_in_the_ending": 1, "outer_planes_before_relaxing": "B₂, Al at 1.6 Å", "on_the_relaxed_bare_face": "each element's outermost atom lies at a depth of 0.0 Å for B and 1.5 Å for Al", "note": "The lattice lengths are the unstrained crystal's, and the bare levels the strained film's.", "bare_work_function_eV": 5.99}, "fit": "17 cells of AlB₂(0001) on 6 of LaSb(100), with [7-5-20] along [01-3], in 128.3 Å² and 252 atoms; the film is strained by +1.8% and −4.2% in the plane and +0.4% along its normal", "values": {"work_of_separation_J_per_m2": 1.61, "shortest_distance_across_A": 2.41, "contact_potential_eV": 2.09}, "standard_errors": {}, "definitions": {"work_of_separation_J_per_m2": "The energy to part the interface into two relaxed slabs, with the film still strained.", "shortest_distance_across_A": "The shortest distance between an atom of the substrate and one of the film.", "contact_potential_eV": "The film's work function less the substrate's, on the bare faces that join."}, "search": ["the learned potential PET-MAD, with D3's dispersion, relaxed 32 placings of 2 pairs of endings, and has a work of separation of 1.69 J/m² for this one", "LaSb ends, before relaxing and in one cell of its face, in LaSb, LaSb at 3.3 Å", "AlB₂ ends, before relaxing and in one cell of its face, in B₂, Al at 1.6 Å"], "other_endings": ["in the same DFT with AlB₂ ending in Al, B₂ at 1.6 Å, which ranks 0.65 J/m² behind: contact potential +0.51 eV and work of separation 0.97 J/m², with a bare work function of 4.42 eV for AlB₂ and Al–Sb nearest across (its joined cell's furthest atom, of Al, moved 0.77 Å)"], "bonding": "shortest distance across 2.41 Å (B–Sb, the film's atom first); contacts within 1.17 times their covalent radii and 0.7 Å of both atoms' shortest: B–Sb 6.2 per nm² at 2.41–2.58 Å, B–La 25.7 per nm² at 2.63–3.33 Å", "structure": {"cell_A": [[4.624, 9.247, 0.0], [-9.247, 9.247, 0.0], [0.0, 0.0, 38.4]], "symbols": "La Sb La Sb La Sb La Sb La Sb La Sb La Sb La Sb La Sb La Sb La Sb La Sb La Sb La Sb La Sb La Sb La Sb La Sb La Sb La Sb La Sb La Sb La Sb La Sb Al B B Al B B Al B B Al B B Al B B Al B B Al B B Al B B Al B B Al B B Al B B Al B B Al B B Al B B Al B B Al B B Al B B Al B B Al B B Al B B Al B B Al B B Al B B Al B B Al B B Al B B Al B B Al B B Al B B Al B B Al B B Al B B Al B B Al B B Al B B Al B B Al B B Al B B Al B B Al B B Al B B Al B B Al B B Al B B Al B B Al B B Al B B Al B B Al B B Al B B Al B B Al B B Al B B Al B B Al B B Al B B Al B B Al B B Al B B Al B B Al B B Al B B Al B B Al B B Al B B Al B B Al B B Al B B", "substrate_atoms": 48, "positions_from_the_learned_potential_A": [[-2.31, 6.95, 7.51], [-4.63, 4.64, 7.35], [-4.62, 4.64, 10.63], [-2.32, 6.95, 10.66], [-2.3, 6.93, 13.87], [-4.61, 4.61, 13.88], [-4.57, 4.71, 17.29], [-2.27, 6.87, 17.09], [-2.31, 11.58, 7.51], [-4.63, 9.26, 7.35], [-4.62, 9.26, 10.63], [-2.32, 11.57, 10.66], [-2.31, 11.57, 13.86], [-4.62, 9.25, 13.86], [-4.61, 9.24, 17.2], [-2.37, 11.61, 17.06], [-6.94, 6.95, 7.51], [-4.63, 13.89, 7.35], [-4.62, 13.88, 10.63], [-6.94, 6.95, 10.66], [-6.92, 6.93, 13.86], [-4.63, 13.89, 13.88], [-4.65, 13.77, 17.29], [-6.86, 6.87, 17.06], [-6.94, 11.58, 7.51], [-0.0, 0.01, 7.35], [0.0, 0.01, 10.63], [-6.94, 11.57, 10.66], [-6.93, 11.57, 13.87], [-9.23, 9.24, 13.9], [-9.05, 9.13, 17.34], [-6.97, 11.62, 17.09], [2.31, 6.95, 7.51], [-0.0, 4.64, 7.35], [0.0, 4.64, 10.63], [2.31, 6.95, 10.66], [2.31, 6.96, 13.9], [0.01, 4.63, 13.83], [0.01, 4.62, 17.18], [2.23, 7.0, 17.17], [-2.31, 2.33, 7.51], [-0.0, 9.26, 7.35], [0.0, 9.26, 10.63], [-2.32, 2.32, 10.66], [-2.29, 2.29, 13.9], [-0.0, 9.26, 13.9], [-0.17, 9.36, 17.34], [-2.21, 2.24, 17.17], [0.41, 7.08, 31.05], [0.69, 8.69, 29.26], [-0.94, 8.16, 29.26], [0.41, 7.07, 27.67], [0.69, 8.69, 26.04], [-0.95, 8.17, 26.04], [0.41, 7.07, 24.4], [0.69, 8.69, 22.84], [-0.94, 8.16, 22.82], [0.42, 7.05, 21.11], [0.68, 8.7, 19.73], [-0.93, 8.18, 19.67], [-0.67, 9.8, 31.05], [-0.4, 11.41, 29.26], [-2.03, 10.88, 29.26], [-0.68, 9.79, 27.67], [-0.4, 11.41, 26.04], [-2.04, 10.89, 26.04], [-0.67, 9.79, 24.4], [-0.39, 11.41, 22.81], [-2.02, 10.88, 22.73], [-0.66, 9.78, 21.17], [-0.37, 11.4, 19.59], [-1.99, 10.88, 19.38], [1.23, 11.97, 31.05], [-3.12, 4.34, 29.26], [-0.13, 13.06, 29.26], [1.23, 11.97, 27.67], [-3.12, 4.34, 26.04], [-0.13, 13.06, 26.04], [1.23, 11.97, 24.4], [-3.12, 4.34, 22.81], [-0.13, 13.06, 22.82], [1.24, 11.98, 21.1], [-3.13, 4.36, 19.62], [-0.13, 13.05, 19.7], [-1.49, 4.9, 31.05], [-1.22, 6.52, 29.26], [-2.85, 5.99, 29.26], [-1.49, 4.9, 27.67], [-1.22, 6.52, 26.04], [-2.85, 5.99, 26.04], [-1.49, 4.89, 24.4], [-1.2, 6.51, 22.74], [-2.84, 5.99, 22.74], [-1.48, 4.9, 21.05], [-1.18, 6.54, 19.42], [-2.86, 5.99, 19.41], [-1.76, 12.52, 31.05], [-1.49, 14.13, 29.26], [-3.12, 13.6, 29.26], [-1.77, 12.51, 27.67], [-1.49, 14.13, 26.04], [-3.12, 13.61, 26.04], [-1.76, 12.51, 24.4], [-1.48, 14.13, 22.8], [-3.11, 13.61, 22.8], [-1.77, 12.49, 21.07], [-1.48, 14.12, 19.62], [-3.12, 13.62, 19.62], [-4.48, 5.44, 31.05], [-4.21, 7.06, 29.26], [-5.84, 6.53, 29.26], [-4.49, 5.44, 27.67], [-4.21, 7.06, 26.04], [-5.84, 6.53, 26.04], [-4.48, 5.44, 24.4], [-4.2, 7.06, 22.79], [-5.83, 6.53, 22.75], [-4.47, 5.44, 21.13], [-4.22, 7.07, 19.53], [-5.83, 6.51, 19.42], [-2.58, 7.62, 31.05], [-2.3, 9.24, 29.26], [-3.94, 8.71, 29.26], [-2.58, 7.62, 27.67], [-2.31, 9.24, 26.04], [-3.94, 8.71, 26.04], [-2.58, 7.61, 24.4], [-2.3, 9.23, 22.8], [-3.93, 8.71, 22.8], [-2.58, 7.61, 21.06], [-2.29, 9.24, 19.56], [-3.93, 8.71, 19.66], [-4.75, 13.06, 31.05], [-4.48, 14.68, 29.26], [-6.11, 14.15, 29.26], [-4.76, 13.05, 27.67], [-4.48, 14.68, 26.04], [-6.12, 14.15, 26.04], [-4.75, 13.05, 24.4], [-4.47, 14.68, 22.83], [-6.1, 14.14, 22.81], [-4.75, 13.06, 21.13], [-4.47, 14.69, 19.7], [-6.1, 14.14, 19.62], [-2.85, 15.24, 31.05], [-7.2, 7.61, 29.26], [-4.21, 16.32, 29.26], [-2.85, 15.23, 27.67], [-7.2, 7.61, 26.04], [-4.21, 16.33, 26.04], [-2.85, 15.23, 24.4], [-7.19, 7.6, 22.73], [-4.21, 16.32, 22.81], [-2.83, 15.25, 21.07], [-7.23, 7.62, 19.37], [-4.24, 16.34, 19.59], [-5.57, 8.16, 31.05], [-5.3, 9.78, 29.26], [-6.93, 9.25, 29.26], [-5.57, 8.16, 27.67], [-5.3, 9.78, 26.04], [-6.93, 9.25, 26.04], [-5.57, 8.16, 24.4], [-5.29, 9.78, 22.8], [-6.92, 9.26, 22.8], [-5.57, 8.15, 21.06], [-5.29, 9.79, 19.66], [-6.94, 9.26, 19.56], [-3.67, 10.34, 31.05], [-3.39, 11.96, 29.26], [-5.02, 11.43, 29.26], [-3.67, 10.34, 27.67], [-3.39, 11.96, 26.04], [-5.03, 11.43, 26.04], [-3.67, 10.33, 24.4], [-3.38, 11.95, 22.74], [-5.02, 11.42, 22.79], [-3.66, 10.35, 21.06], [-3.4, 11.99, 19.42], [-5.0, 11.43, 19.53], [-5.84, 15.78, 31.05], [3.68, 8.15, 29.26], [2.05, 7.62, 29.26], [-5.85, 15.77, 27.67], [3.68, 8.15, 26.04], [2.04, 7.62, 26.04], [-5.84, 15.77, 24.4], [3.68, 8.15, 22.82], [2.05, 7.62, 22.75], [-5.84, 15.76, 21.1], [3.69, 8.17, 19.68], [2.04, 7.65, 19.49], [-8.56, 8.71, 31.05], [-8.29, 10.33, 29.26], [3.95, 9.8, 29.26], [-8.56, 8.7, 27.67], [-8.29, 10.33, 26.04], [3.95, 9.8, 26.04], [-8.56, 8.7, 24.4], [-8.28, 10.33, 22.82], [3.97, 9.79, 22.84], [-8.57, 8.72, 21.17], [-8.3, 10.32, 19.67], [3.96, 9.79, 19.73], [-6.66, 10.88, 31.05], [-6.38, 12.5, 29.26], [1.23, 2.73, 29.26], [-6.66, 10.88, 27.67], [-6.39, 12.5, 26.04], [1.23, 2.73, 26.04], [-6.66, 10.88, 24.4], [-6.38, 12.5, 22.74], [1.23, 2.73, 22.74], [-6.64, 10.89, 21.06], [-6.36, 12.5, 19.42], [1.21, 2.71, 19.41], [2.32, 9.25, 31.05], [2.59, 10.87, 29.26], [0.96, 10.34, 29.26], [2.31, 9.25, 27.67], [2.59, 10.87, 26.04], [0.96, 10.34, 26.04], [2.32, 9.25, 24.4], [2.61, 10.86, 22.75], [0.97, 10.34, 22.82], [2.32, 9.25, 21.13], [2.6, 10.84, 19.48], [0.96, 10.33, 19.68], [-0.4, 2.18, 31.05], [-0.13, 3.8, 29.26], [-1.76, 3.27, 29.26], [-0.41, 2.18, 27.67], [-0.13, 3.8, 26.04], [-1.76, 3.27, 26.04], [-0.4, 2.17, 24.4], [-0.13, 3.8, 22.82], [-1.76, 3.28, 22.74], [-0.4, 2.19, 21.11], [-0.13, 3.79, 19.64], [-1.77, 3.28, 19.42], [1.5, 4.36, 31.05], [1.78, 5.97, 29.26], [0.14, 5.45, 29.26], [1.5, 4.35, 27.67], [1.77, 5.97, 26.04], [0.14, 5.45, 26.04], [1.5, 4.35, 24.4], [1.79, 5.96, 22.74], [0.15, 5.44, 22.82], [1.5, 4.35, 21.05], [1.79, 5.96, 19.42], [0.15, 5.46, 19.64]], "relaxed_positions_A": [[-2.31, 6.95, 7.51], [-4.63, 4.64, 7.35], [-4.62, 4.64, 10.63], [-2.32, 6.95, 10.66], [-2.3, 6.94, 13.89], [-4.61, 4.61, 13.9], [-4.52, 4.73, 17.26], [-2.22, 6.91, 17.07], [-2.31, 11.58, 7.51], [-4.63, 9.26, 7.35], [-4.62, 9.26, 10.63], [-2.32, 11.57, 10.66], [-2.32, 11.58, 13.9], [-4.62, 9.26, 13.88], [-4.62, 9.25, 17.19], [-2.38, 11.64, 17.11], [-6.94, 6.95, 7.51], [-4.63, 13.89, 7.35], [-4.62, 13.88, 10.63], [-6.94, 6.95, 10.66], [-6.92, 6.93, 13.89], [-4.63, 13.9, 13.9], [-4.71, 13.76, 17.26], [-6.86, 6.86, 17.1], [-6.94, 11.58, 7.51], [-0.0, 0.01, 7.35], [0.0, 0.01, 10.63], [-6.94, 11.57, 10.66], [-6.94, 11.57, 13.89], [-9.24, 9.24, 13.9], [-9.08, 9.09, 17.29], [-7.01, 11.59, 17.07], [2.31, 6.95, 7.51], [-0.0, 4.64, 7.35], [0.0, 4.64, 10.63], [2.31, 6.95, 10.66], [2.31, 6.96, 13.94], [0.0, 4.63, 13.84], [0.01, 4.63, 17.12], [2.21, 7.03, 17.19], [-2.31, 2.33, 7.51], [-0.0, 9.26, 7.35], [0.0, 9.26, 10.63], [-2.32, 2.32, 10.66], [-2.3, 2.3, 13.94], [-0.0, 9.27, 13.91], [-0.16, 9.41, 17.29], [-2.2, 2.22, 17.19], [0.42, 7.08, 31.04], [0.69, 8.7, 29.24], [-0.94, 8.17, 29.24], [0.41, 7.07, 27.65], [0.69, 8.69, 26.02], [-0.95, 8.17, 26.02], [0.42, 7.07, 24.38], [0.69, 8.7, 22.82], [-0.94, 8.16, 22.78], [0.4, 7.05, 21.08], [0.69, 8.7, 19.72], [-0.94, 8.18, 19.66], [-0.67, 9.8, 31.04], [-0.4, 11.41, 29.24], [-2.03, 10.89, 29.24], [-0.68, 9.79, 27.65], [-0.4, 11.41, 26.02], [-2.03, 10.89, 26.02], [-0.67, 9.79, 24.38], [-0.4, 11.42, 22.79], [-2.03, 10.88, 22.75], [-0.66, 9.78, 21.12], [-0.37, 11.4, 19.6], [-2.0, 10.87, 19.45], [1.23, 11.97, 31.04], [-3.12, 4.34, 29.24], [-0.13, 13.06, 29.24], [1.23, 11.97, 27.65], [-3.12, 4.34, 26.02], [-0.13, 13.06, 26.02], [1.23, 11.97, 24.38], [-3.12, 4.35, 22.79], [-0.12, 13.06, 22.8], [1.23, 11.99, 21.08], [-3.13, 4.35, 19.62], [-0.14, 13.05, 19.71], [-1.49, 4.9, 31.04], [-1.21, 6.52, 29.24], [-2.85, 5.99, 29.24], [-1.49, 4.9, 27.65], [-1.22, 6.52, 26.02], [-2.85, 5.99, 26.02], [-1.49, 4.9, 24.38], [-1.21, 6.52, 22.75], [-2.85, 5.99, 22.75], [-1.48, 4.9, 21.02], [-1.19, 6.53, 19.45], [-2.86, 5.99, 19.46], [-1.76, 12.52, 31.04], [-1.49, 14.13, 29.24], [-3.12, 13.61, 29.24], [-1.76, 12.51, 27.65], [-1.49, 14.13, 26.02], [-3.12, 13.61, 26.02], [-1.76, 12.51, 24.38], [-1.49, 14.14, 22.78], [-3.11, 13.61, 22.78], [-1.77, 12.5, 21.06], [-1.48, 14.11, 19.62], [-3.13, 13.63, 19.62], [-4.48, 5.45, 31.04], [-4.21, 7.06, 29.24], [-5.84, 6.53, 29.24], [-4.48, 5.44, 27.65], [-4.21, 7.06, 26.02], [-5.84, 6.54, 26.02], [-4.48, 5.44, 24.38], [-4.2, 7.07, 22.77], [-5.84, 6.54, 22.75], [-4.46, 5.44, 21.09], [-4.21, 7.07, 19.56], [-5.84, 6.52, 19.45], [-2.58, 7.62, 31.04], [-2.3, 9.24, 29.24], [-3.93, 8.71, 29.24], [-2.58, 7.62, 27.65], [-2.3, 9.24, 26.02], [-3.94, 8.71, 26.02], [-2.57, 7.62, 24.38], [-2.3, 9.24, 22.78], [-3.94, 8.71, 22.79], [-2.59, 7.61, 21.04], [-2.3, 9.23, 19.57], [-3.94, 8.71, 19.69], [-4.75, 13.06, 31.04], [-4.48, 14.68, 29.24], [-6.11, 14.15, 29.24], [-4.75, 13.06, 27.65], [-4.48, 14.68, 26.02], [-6.11, 14.15, 26.02], [-4.75, 13.05, 24.38], [-4.48, 14.68, 22.8], [-6.11, 14.15, 22.79], [-4.76, 13.06, 21.09], [-4.46, 14.69, 19.71], [-6.1, 14.15, 19.63], [-2.85, 15.24, 31.04], [-7.2, 7.61, 29.24], [-4.2, 16.33, 29.24], [-2.85, 15.23, 27.65], [-7.2, 7.61, 26.02], [-4.21, 16.33, 26.02], [-2.85, 15.23, 24.38], [-7.2, 7.61, 22.75], [-4.21, 16.32, 22.79], [-2.83, 15.24, 21.06], [-7.23, 7.62, 19.45], [-4.24, 16.34, 19.6], [-5.57, 8.17, 31.04], [-5.29, 9.78, 29.24], [-6.92, 9.25, 29.24], [-5.57, 8.16, 27.65], [-5.3, 9.78, 26.02], [-6.93, 9.26, 26.02], [-5.57, 8.16, 24.38], [-5.29, 9.78, 22.79], [-6.93, 9.26, 22.78], [-5.57, 8.13, 21.05], [-5.29, 9.79, 19.69], [-6.93, 9.27, 19.57], [-3.66, 10.34, 31.04], [-3.39, 11.96, 29.24], [-5.02, 11.43, 29.24], [-3.67, 10.34, 27.65], [-3.39, 11.96, 26.02], [-5.03, 11.43, 26.02], [-3.66, 10.34, 24.38], [-3.39, 11.96, 22.75], [-5.02, 11.43, 22.77], [-3.65, 10.36, 21.05], [-3.39, 11.98, 19.45], [-5.01, 11.43, 19.56], [-5.84, 15.78, 31.04], [3.68, 8.15, 29.24], [2.05, 7.62, 29.24], [-5.84, 15.78, 27.65], [3.68, 8.15, 26.02], [2.05, 7.62, 26.02], [-5.84, 15.77, 24.38], [3.68, 8.15, 22.8], [2.05, 7.62, 22.75], [-5.83, 15.76, 21.08], [3.69, 8.16, 19.68], [2.04, 7.65, 19.51], [-8.56, 8.71, 31.04], [-8.28, 10.33, 29.24], [3.95, 9.8, 29.24], [-8.56, 8.7, 27.65], [-8.29, 10.33, 26.02], [3.95, 9.8, 26.02], [-8.56, 8.7, 24.38], [-8.28, 10.33, 22.78], [3.96, 9.8, 22.82], [-8.56, 8.72, 21.12], [-8.29, 10.32, 19.66], [3.96, 9.8, 19.72], [-6.66, 10.89, 31.04], [-6.38, 12.5, 29.24], [1.23, 2.73, 29.24], [-6.66, 10.88, 27.65], [-6.38, 12.5, 26.02], [1.23, 2.73, 26.02], [-6.65, 10.88, 24.38], [-6.38, 12.5, 22.75], [1.23, 2.73, 22.75], [-6.64, 10.89, 21.04], [-6.36, 12.51, 19.46], [1.2, 2.72, 19.45], [2.32, 9.25, 31.04], [2.59, 10.87, 29.24], [0.96, 10.34, 29.24], [2.32, 9.25, 27.65], [2.59, 10.87, 26.02], [0.96, 10.34, 26.02], [2.32, 9.25, 24.38], [2.6, 10.87, 22.75], [0.96, 10.34, 22.8], [2.32, 9.25, 21.09], [2.6, 10.85, 19.51], [0.95, 10.33, 19.68], [-0.4, 2.18, 31.04], [-0.13, 3.8, 29.24], [-1.76, 3.27, 29.24], [-0.4, 2.18, 27.65], [-0.13, 3.8, 26.02], [-1.76, 3.27, 26.02], [-0.4, 2.18, 24.38], [-0.12, 3.81, 22.79], [-1.76, 3.28, 22.74], [-0.38, 2.19, 21.08], [-0.13, 3.79, 19.63], [-1.77, 3.28, 19.45], [1.5, 4.36, 31.04], [1.78, 5.98, 29.24], [0.15, 5.45, 29.24], [1.5, 4.35, 27.65], [1.78, 5.97, 26.02], [0.14, 5.45, 26.02], [1.5, 4.35, 24.38], [1.78, 5.97, 22.74], [0.14, 5.44, 22.79], [1.5, 4.35, 21.02], [1.79, 5.97, 19.45], [0.15, 5.46, 19.64]], "largest_force_eV_per_A": 0.022}, "notes_on_the_results": {"warnings": ["LaSb has few states at its Fermi level, which its faces, strain or doping can therefore move, and it's calculated without spin–orbit coupling."]}, "run_times": ["structure search with the learned potential PET-MAD and D3 (252 atoms): 579 s on 16 vCPUs (AMD EPYC).", "r²SCAN+rVV10 relaxation of a slab in our DFT code, 5 runs (48 to 252 atoms): 84 to 1,453 s each on 16 vCPUs (AMD EPYC, Intel Xeon).", "r²SCAN+rVV10 single point of a slab in our DFT code, 2 runs (252 atoms): 460 to 634 s each on 60 vCPUs (AMD EPYC).", "r²SCAN+rVV10 single point of a slab in our DFT code, 3 runs (48 to 204 atoms): 182 to 285 s each on 16 vCPUs (AMD EPYC)."]}